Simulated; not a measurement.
{"material": "La3GaBr3", "space_group": "Pm-3m (221)", "method": "Plane-wave PAW DFT in our DFT code, on a perfect, fully ordered crystal, which may really be disordered, or stable only at another pressure or temperature. The main method, r²SCAN, relaxed it at 0 K within its space group, and searched its primitive cell for a lower electronic or magnetic state. Its Fermi surface is in r²SCAN, PBEsol, LAK (the meta-GGA of Lebeda, Aschebrock and Kümmel), HSE06 and r²SCAN with spin–orbit coupling, all from that structure and any moments, with no further search. Spin–orbit coupling is left out unless it's named. The interpolated bands were cut into sheets at a row of energies, for a thermal mean at 295 K, and Chambers's formula was summed over the electrons' semiclassical orbits on them, without magnetic breakdown. Except in any section on phonons, the scattering isn't calculated. Every state is assumed to have either the same mean free path λ or the same relaxation time, whose size then cancels from the weak-field Hall coefficient.", "definitions": "The Hall tensor R is that of E = (R B) × J, and is negative for electrons. Its mean is a third of its trace. The Hall density is 1/|eR|, from that mean, and counts the carriers only for a single round pocket. ρλ is the resistivity times an equal path, and its mean is that of the mean conductivity. The Hall mobility is the size of the mean R over the mean resistivity, so in an anisotropic metal it mixes directions. It's left out where the anisotropy is extreme, or puts it above the mobility for every choice of axes. The ballistic conductance is per area of the named plane. x lies along a, y in the plane of a and b, and z at right angles to both.", "tests": "Our tests, as shares of a Hall tensor's largest component (or of 0.5e-10 m³/C, if that is more), for assumed scattering: in the main method, finer meshes and sheets moved about 4,000 metals' tensors at 0 K by a median 0.3%, about one in 100 by over 10%, and the worst by 56%. Our own sum over the triangles stands in for the orbits where the usual sheets failed, where ρλ differs over tenfold between directions, or where the tensors at 0 and 295 K lie very far apart. In PBEsol, VASP with BoltzTraP2 repeated 131 cells of up to 8 atoms within a median 2.5% for equal paths and 5% for equal times, though a tenth were over about 20% off, and the worst 73%. The finer settings moved the mean transverse magnetoresistance at 100 T nm by a median 0.3% of itself and up to 20%, where it's over 0.001%. HSE06's k-mesh is twice as coarse as the others', and neither it nor the phonons' meshes were tested.", "lab_check": "Our Hall coefficients missed their lab check, which was fixed beforehand for equal paths. In 15 nonmagnetic compounds at room temperature, two of them silicides and none an aluminide, the main method's differed from the measured ones by a median 59%, with one sign wrong, and 5 of 14 elements' signs were wrong too. For equal times the compounds' differed by 57%, with no sign wrong. With the phonons' own scattering they differed by 39%, with no sign wrong, in the 14 that gave a value. Most of the measurements are of films or were read off figures, and three doubtful ones were left out. Other studies of three of our worst misses, which we looked for only afterwards, differ from those used by up to tenfold and lie nearer to ours, so these figures may overstate our errors up to twofold.", "doubts": ["Dispersion may matter to its structure, and was left out, so any weakly bound layers or chains may lie too far apart."], "with_the_phonons'_scattering": "Its phonons weren't calculated, so its stability is unchecked too.", "Hall_coefficient_at_295_K_for_assumed_scattering_1e-10_m3_C": {"r²SCAN": {"equal_mean_free_paths": -10.9, "equal_relaxation_times": -4.95}, "PBEsol": {"equal_mean_free_paths": -6.96, "equal_relaxation_times": -1.37}, "LAK": {"equal_mean_free_paths": -11.2, "equal_relaxation_times": -5.12}, "HSE06": {"equal_mean_free_paths": -8.19, "equal_relaxation_times": -2.41}, "r²SCAN with spin–orbit coupling": {"equal_mean_free_paths": -10.9, "equal_relaxation_times": -5.11}}, "its_mean_for_equal_paths": {"sign": "All 5 methods with a value have it negative, though they share that assumption.", "range_across_methods_1e-10_m3_C": 4.24, "as_percent_of_their_mean_size": 44.0}, "from_that_mean": {"r²SCAN": {"sign": "as of electrons", "Hall_density_1e22_per_cm3": 0.573, "Hall_density_per_atom": 0.19, "Hall_mobility_for_each_nm_of_path_cm2_V_s": 2.31}, "PBEsol": {"sign": "as of electrons", "Hall_density_1e22_per_cm3": 0.897, "Hall_density_per_atom": 0.297, "Hall_mobility_for_each_nm_of_path_cm2_V_s": 1.45}, "LAK": {"sign": "as of electrons", "Hall_density_1e22_per_cm3": 0.556, "Hall_density_per_atom": 0.184, "Hall_mobility_for_each_nm_of_path_cm2_V_s": 2.38}, "HSE06": {"sign": "as of electrons", "Hall_density_1e22_per_cm3": 0.762, "Hall_density_per_atom": 0.252, "Hall_mobility_for_each_nm_of_path_cm2_V_s": 1.68}, "r²SCAN with spin–orbit coupling": {"sign": "as of electrons", "Hall_density_1e22_per_cm3": 0.574, "Hall_density_per_atom": 0.19, "Hall_mobility_for_each_nm_of_path_cm2_V_s": 2.3}}, "by_band_in_r²SCAN_for_equal_paths": {"about": "The bands near the Fermi level, upwards in energy, but for those with next to no part. Two that a screw axis sticks together on a face of the zone count as one.", "bands": [{"percent_of_the_conductivity": 84.8, "part_of_the_mean_Hall_coefficient_1e-10_m3_C": 4.82}, {"percent_of_the_conductivity": 15.2, "part_of_the_mean_Hall_coefficient_1e-10_m3_C": -15.7}]}, "magnetoresistance": {"about": "The rise of the resistivity in a field, in % and to no finer than 0.001, for equal paths. It depends only on the field times the path. A mean is over fields and currents along x, y and z. These values have no lab check.", "transverse_mean": {"r²SCAN": {"100 T nm": 1.3, "1000 T nm": 45.0}, "PBEsol": {"100 T nm": 1.4, "1000 T nm": 41.0}, "LAK": {"100 T nm": 1.3, "1000 T nm": 45.0}, "HSE06": {"100 T nm": 1.4, "1000 T nm": 41.0}, "r²SCAN with spin–orbit coupling": {"100 T nm": 1.3, "1000 T nm": 45.0}}, "longitudinal_mean": {"r²SCAN": {"100 T nm": 0.35, "1000 T nm": 3.9}, "PBEsol": {"100 T nm": 0.4, "1000 T nm": 3.9}, "LAK": {"100 T nm": 0.33, "1000 T nm": 3.8}, "HSE06": {"100 T nm": 0.42, "1000 T nm": 4.5}, "r²SCAN with spin–orbit coupling": {"100 T nm": 0.3, "1000 T nm": 3.8}}}, "Fermi_surface": {"r²SCAN": {"rho_lambda_1e-16_ohm_m2": 47.2, "mean_speed_1e5_m_s": 5.5, "ballistic_conductance_1e15_S_m2": {"(001)": 0.16, "(110)": 0.158, "(111)": 0.158}}, "PBEsol": {"rho_lambda_1e-16_ohm_m2": 48.1, "mean_speed_1e5_m_s": 5.07, "ballistic_conductance_1e15_S_m2": {"(001)": 0.156, "(110)": 0.155, "(111)": 0.156}}, "LAK": {"rho_lambda_1e-16_ohm_m2": 47.0, "mean_speed_1e5_m_s": 5.77, "ballistic_conductance_1e15_S_m2": {"(001)": 0.161, "(110)": 0.158, "(111)": 0.159}}, "HSE06": {"rho_lambda_1e-16_ohm_m2": 48.8, "mean_speed_1e5_m_s": 7.22, "ballistic_conductance_1e15_S_m2": {"(001)": 0.153, "(110)": 0.153, "(111)": 0.153}}, "r²SCAN with spin–orbit coupling": {"rho_lambda_1e-16_ohm_m2": 47.3, "mean_speed_1e5_m_s": 5.51, "ballistic_conductance_1e15_S_m2": {"(001)": 0.159, "(110)": 0.157, "(111)": 0.158}}}, "at_0_K": {"Hall_coefficient_1e-10_m3_C": {"r²SCAN": {"equal_mean_free_paths": -11.2, "equal_relaxation_times": -5.36}, "PBEsol": {"equal_mean_free_paths": -7.28, "equal_relaxation_times": -1.78}, "LAK": {"equal_mean_free_paths": -11.5, "equal_relaxation_times": -5.47}, "HSE06": {"equal_mean_free_paths": -8.36, "equal_relaxation_times": -2.57}, "r²SCAN with spin–orbit coupling": {"equal_mean_free_paths": -11.2, "equal_relaxation_times": -5.53}}, "largest_change_of_a_component_with_finer_meshes_and_sheets_in_r²SCAN": {"equal_mean_free_paths": {"1e-10_m3_C": 0.061, "percent_of_the_largest_component": 0.5}, "equal_relaxation_times": {"1e-10_m3_C": 0.056, "percent_of_the_largest_component": 1.0}}}, "copper_calculated_likewise": {"Hall_coefficient_at_295_K_1e-10_m3_C": {"with_the_phonons'_scattering": {"r²SCAN": -0.399, "PBEsol": -0.389, "RPBE": -0.477}, "equal_mean_free_paths": {"r²SCAN": -0.357, "PBEsol": -0.358, "LAK": -0.35, "HSE06": -0.375}, "equal_relaxation_times": {"r²SCAN": -0.452, "PBEsol": -0.453, "LAK": -0.444, "HSE06": -0.472}}, "transverse_magnetoresistance_at_100_T_nm_percent": {"r²SCAN": 0.027, "PBEsol": 0.027, "LAK": 0.027, "HSE06": 0.028}}, "structure_in_r²SCAN": {"conventional_cell": {"lengths_A": [6.1409, 6.1409, 6.1409], "angles_deg": [90.0, 90.0, 90.0]}, "primitive_vectors_A": [[6.1409, 0.0, 0.0], [0.0, 6.1409, 0.0], [0.0, 0.0, 6.1409]], "fractional_sites": [["La", 0.0, 0.5, 0.5], ["La", 0.5, 0.0, 0.5], ["La", 0.5, 0.5, 0.0], ["Ga", 0.5, 0.5, 0.5], ["Br", 0.5, 0.0, 0.0], ["Br", 0.0, 0.5, 0.0], ["Br", 0.0, 0.0, 0.5]]}, "run_times": ["r²SCAN relaxation of the crystal, with a search for lower electronic states, in our DFT code (7 atoms): 38 s on 32 vCPUs (Intel Xeon).", "r²SCAN Fermi sheets at 295 K, with their orbits in a magnetic field, in our DFT code (7 atoms): 59 s on 16 vCPUs (Intel Xeon).", "r²SCAN Fermi sheets at 0 K, with their orbits in a magnetic field, in our DFT code, 2 runs (7 atoms): 8 to 13 s each on 16 vCPUs (AMD EPYC).", "PBEsol Fermi sheets at 295 K, with their orbits in a magnetic field, in our DFT code (7 atoms): 37 s on 16 vCPUs (AMD EPYC).", "PBEsol Fermi sheets at 0 K, with their orbits in a magnetic field, in our DFT code (7 atoms): 8 s on 16 vCPUs (AMD EPYC).", "LAK Fermi sheets at 295 K, with their orbits in a magnetic field, in our DFT code (7 atoms): 45 s on 16 vCPUs (Intel Xeon).", "LAK Fermi sheets at 0 K, with their orbits in a magnetic field, in our DFT code (7 atoms): 21 s on 16 vCPUs (Intel Xeon).", "HSE06 Fermi sheets at 295 K, with their orbits in a magnetic field, in our DFT code (7 atoms): 33 s on 16 vCPUs (AMD EPYC).", "HSE06 Fermi sheets at 0 K, with their orbits in a magnetic field, in our DFT code (7 atoms): 26 s on 16 vCPUs (AMD EPYC).", "r²SCAN with spin–orbit coupling Fermi sheets at 295 K, with their orbits in a magnetic field, in our DFT code (7 atoms): 49 s on 16 vCPUs (Intel Xeon).", "r²SCAN with spin–orbit coupling Fermi sheets at 0 K, with their orbits in a magnetic field, in our DFT code (7 atoms): 18 s on 16 vCPUs (AMD EPYC)."]}